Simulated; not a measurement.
{"formula": "Y3AlC3", "space_group": "Pmma", "property": "orbital make-up of the electronic states", "method": {"name": "r²SCAN+rVV10, with Löwdin's projections of the states", "program": "our DFT code", "known_error": "In our tests on 61 crystals, our DFT code and VASP agreed within 0.05 eV on a centre and 1 point on a share nine times in ten, but another choice of orbitals often changes a share by 10 to 60% of itself, and typically moves a centre by 0.1 eV, or by 0.3 for an early metal's d and 0.7 for a metal's p."}, "notes": ["Our DFT code projects the states on free atoms' orbitals, made orthogonal by Löwdin's method, and our own script averages over energy, so counts and shares are approximate.", "A shell's centre is the mean energy of the middle 80% of its filled states, over all its element's atoms, and its marks are the means around their 10% and 90% points. Its count includes its share of the bonds, so a formally empty shell has one too.", "Energies are from the Fermi level, and states are counted down to −17 eV. A shell may have gaps between its marks, so its centre is a mean and needn't be a level. Weight in a distant band can pull a mark far out, and the centre too.", "Densities of states are of both spins, and are converged to about 5%, except beside narrow peaks and in dips. Those at the Fermi level are averaged over about 0.1 eV, so beside a steep edge they take in its tail.", "The rest of the states lies in shells that aren't named, such as most elements' outer s, or in no orbital, as between the atoms. Most metals' empty p shells aren't projected on, so their neighbours' counts and shares take in part of that weight.", "The d shell of Y is wide enough to take in part of the neighbours' states, so its weight in the filled states and at the Fermi level can be too high."], "values": {"filled_shells": {"Y 4d": {"electrons_per_atom": 1.9, "centre_eV": -2.8, "lower_mark_eV": -8.0, "upper_mark_eV": -0.5}, "Al 3p": {"electrons_per_atom": 2.1, "centre_eV": -2.33, "lower_mark_eV": -6.9, "upper_mark_eV": -0.7}, "C 2p": {"electrons_per_atom": 3.2, "centre_eV": -3.84, "lower_mark_eV": -7.9, "upper_mark_eV": -1.4}}, "states_at_the_fermi_level_per_eV_per_atom": 0.29, "mean_states_per_eV_per_atom_in_ranges_from_the_fermi_level": {"−1.5 to 0 eV": 0.36, "−0.3 to 0 eV": 0.31, "0 to 0.3 eV": 0.27, "0 to 1.5 eV": 0.34}, "shares_at_the_fermi_level_percent": {"Y 4d": 60, "C 2p": 21, "Al 3p": 13, "the rest": 7}, "states_at_the_fermi_level_per_eV_per_atom_of_its_element": {"Y 4d": 0.4, "Al 3p": 0.25, "C 2p": 0.14}}, "structure": {"cell": {"a": 7.03, "b": 3.566, "c": 9.96}, "sites": [["Y", "2e", 0.25, 0, 0.0425], ["Y", "4j", 0.009, 0.5, 0.3013], ["Al", "2e", 0.25, 0, 0.4935], ["C", "2e", 0.25, 0, 0.2915], ["C", "4j", 0.0087, 0.5, 0.9343]], "relaxed_in": "r²SCAN+rVV10", "starting_structure": "a calculated one from the Materials Project"}, "ground_state": {"method": "r²SCAN+rVV10", "program": "our DFT code", "energy_above_hull_meV_per_atom": 0, "magnetic_order": "none"}, "notes_on_the_results": {"notes": ["Within 1.5 eV of the Fermi level the density of states, per eV and atom and averaged over about 0.1 eV, is highest (0.57) at −1.00 eV. It stays above half of that from −1.33 to −0.58 eV. Within 1.5 eV of the Fermi level it is lowest (0.22) at −1.45 eV."]}, "run_times": {"this_property": ["Our DFT code, r²SCAN+rVV10 single point with density of states (14 atoms, 200 k-points, 1,260-point k-mesh for the density of states): 22 s on 16 vCPUs (AMD EPYC)."]}}